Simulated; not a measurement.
{"fragment": "CH3F", "formula": "CH3F", "face": "η₂-CuAl(001)", "about": "Part of a network of reactions for the thermal atomic layer deposition of CuAl on itself. The slab was cut from the crystal at rev-vdW-DF2's lattice (a = 12.064, b = 4.085, c = 6.914 Å), and is 11.3 Å thick, with its lowest 70% of atoms held and Al and Cu outermost. That cell is monoclinic, with β = 124.9°. In rev-vdW-DF2 it had the lowest surface energy of 43 endings of 6 low-index faces that aren't polar, each in its smallest cell, at chemical potentials midway between those of the film's equilibria with its two neighbouring solids. In rev-vdW-DF2's tests of this slab with Cl, CO and an adatom, a finer k-mesh than the energies' moved an energy of adsorption by up to 0.02 eV (1.6%), a wider cell (where the site was the same) by 0.01 eV (1.1%), and more held layers by 0.05 eV (3.6%), where the percentages are of those energies' mean size. The film is taken to be this form of the crystal, though it may grow in another, or be amorphous.", "method": "Plane-wave PAW DFT. rev-vdW-DF2 made the structures and vibrations, from starts that learned potentials proposed, and r²SCAN+rVV10, optB88-vdW and RPBE are single points on those structures. optB88-vdW is close kin to rev-vdW-DF2, so their agreement shows little, and RPBE has no dispersion, so it binds large fragments too weakly. A star marks what is adsorbed. Each fragment is alone in its cell on a clean face, where a film that grows is crowded and rough. Energies are electronic, with no zero-point energy unless they say so. The slab is Al60Cu55, with its lowest 80 atoms held, in a cell of 1.23 nm² by 27.5 Å, with a dipole correction. Its k-mesh is 2×2 shifted for structures and 3×3 shifted for energies, which are extrapolated from a Gaussian smearing of 0.2 eV. Each energy had a search for lower electronic states. rev-vdW-DF2's also tested for a magnet, and the other methods have spin only where it found one. Free molecules and solids were relaxed in rev-vdW-DF2 too, in cells and meshes of their own, and each method has one cutoff for them and the slab. Atoms count as bonded within 1.22 times the sum of their covalent radii plus 0.1 Å, and hollows of different stacking aren't told apart. Wavenumbers are with the slab held still, so by the reduced mass the stretch of a bond to one of its atoms is too low, by up to about half where that atom is much the lighter.", "search": "The learned potential PET-MAD relaxed 40 starts, which were made by docking it at random sites. It then tried 16 changes to the lowest. Another learned potential relaxed 96 more starts. DFT relaxed 5 of the proposed structures.", "known_errors": ["Against 9 binding energies of H, O and small molecules on Ru, Rh and Ir, derived from measurements, the mean absolute error was 0.33 eV (29% of the mean size) in rev-vdW-DF2, 0.49 (43%) in r²SCAN+rVV10, 0.33 (29%) in optB88-vdW and 0.29 (25%) in RPBE. In rev-vdW-DF2, all of them were too strong. RPBE's error is mostly that of NH₃ and two alkanes, which it binds too weakly or not at all. In rev-vdW-DF2, 7 differences between them of over 0.2 eV (0.61 on average) were 25% off, and 100% had the right sign. So rev-vdW-DF2 missed our pass mark (0.2 eV and 25%, with differences under 50% off and 85% right in sign). Trends between faces are barely tested. No measured case had a halogen, a precursor or a large ligand, or was on Mo or a compound.", "A random 75 early fragments were searched again, about three times as hard and from another seed. In rev-vdW-DF2 that found a state over 0.1 eV lower (3% of a mean formation energy) in 6 of them, by at most 0.8 eV. The larger ones among them had had about 50 to 65 starts on PET-MAD, where later ones have 112."], "adsorption_energy_eV": {"reaction": "CH3F(g) → CH3F*", "rev-vdW-DF2": -0.38, "r²SCAN+rVV10": -0.47, "optB88-vdW": -0.43, "RPBE": 0.02, "range": "0.49 eV, 151% of their mean size (0.09 eV without RPBE)", "signs": "too near zero to tell"}, "formation_energy_eV": {"reaction": "CH4(g) + HF(g) → CH3F* + H2(g)", "rev-vdW-DF2": 0.74, "r²SCAN+rVV10": 0.74, "optB88-vdW": 0.65, "RPBE": 1.23, "range": "0.58 eV, 69% of their mean size (0.09 eV without RPBE)", "signs": "agree"}, "desorption": {"about": "Whole, by detailed balance with an ideal gas, assuming that every collision sticks with no barrier, on 15 sites a nm². It may react sooner. The adsorbate's atoms vibrate harmonically on a rigid slab, with imaginary modes and those under 50 cm⁻¹ raised to that, which understates the entropy of what is loosely bound.", "°C": [200, 300, 400], "rev-vdW-DF2_zero_point_change_on_adsorbing_eV": 0.03, "free_energy_of_adsorption_at_10_Pa_eV": {"rev-vdW-DF2": [0.7, 0.9, 1.11], "r²SCAN+rVV10": [0.61, 0.81, 1.02], "optB88-vdW": [0.64, 0.85, 1.06]}, "log10_rate_constant_per_s": {"rev-vdW-DF2": [11.6, 12.0, 12.4], "r²SCAN+rVV10": [10.6, 11.3, 11.7], "optB88-vdW": [11.0, 11.6, 12.0], "range": [1.0, 0.7, 0.7]}, "unbound_at_this_structure_or_too_weakly_bound_for_a_rate_in": ["RPBE"]}, "in_rev-vdW-DF2": {"bonded": "F to 1 Al", "bonds_to_the_slab_Å": {"F5–Al(s)": [2.12]}, "own_bonds_Å": {"C1–H2": 1.09, "C1–H3": 1.1, "C1–H4": 1.1, "C1–F5": 1.45}, "bader_charge_e": -0.1, "bader_charges_e": {"C1": 0.45, "H2": 0.06, "H3": 0.06, "H4": 0.05, "F5": -0.73}, "work_function_eV": {"clean": 4.09, "with_it": 3.48}, "largest_move_of_a_slab_atom_Å": 0.17, "wavenumbers_cm-1": "60 64 89 105 131 188 865 1131 1137 1403 1418 1424 2958 3058 3087", "poses_and_their_eV_above_it_on_the_structures_mesh": [["F to 1 Al", 0.0], ["F to 1 Al", 0.02]], "structure_Å": "C1 0.00 0.00 2.90; H2 -0.32 0.30 3.90; H3 1.01 0.35 2.65; H4 -0.11 -1.08 2.73; F5 -0.91 0.66 1.99; Al(s) -0.51 1.14 -0.04"}, "run_times": ["a search for a fragment's poses with the learned potential PET-MAD (120 atoms): 223 s on 16 vCPUs (AMD EPYC).", "relaxations with a learned potential, and not DFT (120 atoms): 15 s on one shared H100.", "rev-vdW-DF2 relaxation of a slab, 6 runs (115 to 120 atoms): 109 to 361 s each on 16 vCPUs (AMD EPYC, Intel Xeon).", "rev-vdW-DF2 single point on a slab, with a search for lower electronic states, 3 runs (115 to 120 atoms): 61 to 696 s each on 16 vCPUs (Intel Xeon).", "r²SCAN+rVV10 single point on a slab, with a search for lower electronic states, 2 runs (115 to 120 atoms): 171 to 290 s each on 16 vCPUs (AMD EPYC, Intel Xeon).", "optB88-vdW single point on a slab, with a search for lower electronic states, 2 runs (115 to 120 atoms): 63 to 266 s each on 16 vCPUs (AMD EPYC, Intel Xeon).", "RPBE single point on a slab, with a search for lower electronic states, 2 runs (115 to 120 atoms): 43 to 109 s each on 16 vCPUs (AMD EPYC, Intel Xeon).", "rev-vdW-DF2 force constants of an adsorbate by finite differences in the DFT code (120 atoms): 1,084 s on 16 vCPUs (Intel Xeon)."]}